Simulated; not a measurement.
{"formula": "Au4GaBi2Sb", "space_group": "P2/m", "property": "Mössbauer parameters", "of": {"nucleus": "197Au"}, "method": {"name": "r²SCAN", "program": "dft", "known_error": "Those of linear gold(I) were 11 to 38% too small, and those of square-planar gold(III) up to 1.9 mm/s off, most of all where the measured one is near zero."}, "notes": ["Spin–orbit coupling is left out, which can move the gradients at and beside Au, Bi and Sb. In our tests it moved some heavy elements' by next to nothing, and Bi's in Bi₂Se₃ by over half.", "Where the asymmetry is near 1, the signs and Vzz's axis say little.", "The line was fitted to shifts from −1.47 to +2.45 mm/s, so one outside that range may be further off."], "caution": "Some of these results are doubtful; see the notes after them.", "values": {"sites": {"Au1": {"isomer_shift_mm_per_s": null, "quadrupole_splitting_mm_per_s": -0.79, "Vzz_1e21_V_per_m2": -6.79, "asymmetry": 0.78, "Vzz_axis": "along b"}, "Au2": {"isomer_shift_mm_per_s": null, "quadrupole_splitting_mm_per_s": 0.33, "Vzz_1e21_V_per_m2": 2.72, "asymmetry": 0.94, "Vzz_axis": "along b"}}}, "structure": {"cell": {"a": 6.85, "b": 4.168, "c": 6.978, "beta": 111.63}, "sites": [["Au", "2m", 0.2239, 0, 0.7509], ["Au", "2n", 0.21, 0.5, 0.2223], ["Ga", "1a", 0, 0, 0], ["Bi", "1e", 0.5, 0.5, 0], ["Bi", "1g", 0.5, 0, 0.5], ["Sb", "1f", 0, 0.5, 0.5]], "relaxed_in": "r²SCAN", "starting_structure": "a calculated one from the Alexandria database"}, "ground_state": {"method": "r²SCAN", "program": "dft", "energy_above_hull_meV_per_atom": 60, "magnetic_order": "none"}, "notes_on_the_results": {"notes": ["The parameters are for atoms at rest. Velocities are for the γ ray of 77.3 keV. The splitting has the sign of eQVzz, for the ground level's tabulated quadrupole moment Q of +547 mb (Stone, IAEA, INDC(NDS)-0833, 2021). A site's number counts its element's sites in the structure's order.", "At Au1 the isomer shift comes out as +4.16 mm/s.", "At Au2 the isomer shift comes out as +4.01 mm/s.", "At Au2, a coarser mesh of k-points changes the quadrupole splitting by 0.02 mm/s.", "By Löwdin's projections in the DFT code, Au1's d orbitals hold 9.63 electrons, and dxy + dx²−y² − (dxz + dyz)/2 − dz² is +0.02, with z along the axis of Vzz; Au2's d orbitals hold 9.63 electrons, and dxy + dx²−y² − (dxz + dyz)/2 − dz² is +0.01, with z along the axis of Vzz. These counts move charge from anions to cations, so they compare only between sites with like neighbours, and to about 0.03 electron. A positive imbalance makes Vzz more positive, but uneven p orbitals, which aren't counted, often outweigh it.", "The isomer shift is against a source in Pt, from the density at the nucleus by a straight line that is fitted to the measured shifts of 12 sites. It misses those by nearly a fifth of their range, so the shift isn't given as a value."]}, "run_times": {"this_property": ["r²SCAN single point with electric field gradients (8 atoms, 2,240 k-points): 55 s on 16 vCPUs (Intel Xeon).", "r²SCAN single point with electric field gradients on a coarser k-mesh as a check (8 atoms, 1,008 k-points): 2.9 min on 4 vCPUs (Intel Xeon).", "r²SCAN single point (8 atoms, 490 k-points): 16 s on 16 vCPUs (AMD EPYC).", "Together these used 30 vCPU-minutes."]}}